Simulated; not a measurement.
{"formula": "KLaSe4", "space_group": "P4/nbm", "property": "relaxed structure and formation energy", "method": {"name": "r²SCAN+rVV10", "program": "dft"}, "notes": ["A learned potential took the relaxation's first steps, and DFT finished it. No distortion of lower symmetry was looked for, except any that an order of spins or orbitals brings, so the crystal may be unstable against one.", "The hull is built from a list of measured and predicted phases of these elements, in the same method. Most of those were relaxed by a learned potential and then loosely by DFT, which in a few left the potential's cell as it was.", "The formation energy is relative to bcc K, double hcp La and trigonal Se.", "Our list of phases has no other structure of this formula, so none was compared.", "The gap in r²SCAN+rVV10 is typically 20 to 30% too narrow, by our tests."], "structure": {"origin_choice": 2, "cell": {"a": 6.412, "c": 8.3}, "sites": [["K", "2a", 0.25, 0.25, 0], ["La", "2b", 0.25, 0.25, 0.5], ["Se", "8m", 0.118, 0.882, 0.2787]], "relaxed_in": "r²SCAN+rVV10", "before_relaxation": {"source": "a calculated one, made by putting other elements into a structure from the Materials Project or the Crystallography Open Database and relaxing it with the learned potential PET-OMat", "space_group": "P4/nbm", "origin_choice": 2, "cell": {"a": 6.439, "c": 8.594}, "sites": [["K", "2a", 0.25, 0.25, 0], ["La", "2b", 0.25, 0.25, 0.5], ["Se", "8m", 0.1165, 0.8835, 0.2837]]}}, "values": {"formation_energy_eV_per_atom": -1.419, "energy_above_hull_meV_per_atom": 5, "cohesive_energy_eV_per_atom": 4.08, "band_gap_eV": 1.11, "gap_is_direct": false, "least_direct_gap_eV": 1.66, "density_g_per_cm3": 4.81, "volume_Å3_per_atom": 28.44, "magnetic_order": "none", "dimensions_of_bonding": 3, "is_polar": false, "nearest_neighbours_Å": {"Se–Se": 2.39, "La–Se": 3.11, "K–Se": 3.41}, "neighbours": {"K": "8 Se at 3.41 Å", "La": "8 Se at 3.11 Å [LaSe₈ square antiprism]", "Se": "1 Se at 2.39 Å, 2 La at 3.11 Å and 2 K at 3.41 Å"}, "lowest_mixture_of_other_formulas": [{"formula": "LaSe2", "space_group": "P2_1/c", "share_of_atoms": 0.5, "formation_energy_eV_per_atom": -2.043, "structure_is_from": "the Materials Project"}, {"formula": "K2Se5", "space_group": "C2/m", "share_of_atoms": 0.292, "formation_energy_eV_per_atom": -0.697, "structure_is_from": "Alexandria"}, {"formula": "K2Se3", "space_group": "Cmc2_1", "share_of_atoms": 0.208, "formation_energy_eV_per_atom": -0.957, "structure_is_from": "the Materials Project"}], "energy_above_that_mixture_meV_per_atom": 5}, "notes_on_the_results": {"notes": ["Through its 8 Se, La shares edges with 4 La. That count leaves out K.", "The relaxed crystal is itself among the listed phases, one built by analogy with a form of KCeSe₄.", "No moments survive from a start with parallel spins.", "The band gap is indirect, from Γ to a point near k = (0.27, 0.27, 0.04). The least direct gap lies at a point near k = (0.27, 0.27, 0.04). Here k is in the reciprocal axes of the conventional cell."], "on_the_method": {"known_error": "On compounds with a large volume per atom in our tests, it missed measured formation enthalpies by 0.06 eV per atom and volumes by 1.7% on average. Its competing phases and elements may have used any of our builds. Put on one zero, their energies agreed within 0.13 meV per atom in nine of ten, but about one magnetic run in fifty ended in another state."}}, "run_times": {"relaxation_and_ground_state": ["The learned potential PET-MAD, first guess at the structure, which DFT may not use (12 atoms): 10 s on 4 vCPUs (Intel Xeon).", "r²SCAN+rVV10 single point, 2 runs (12 atoms): 12 s (108 k-points) and 14 s (36 k-points, spin-polarised) on 4 vCPUs.", "r²SCAN+rVV10 relaxation (12 atoms, 36 k-points, 6 steps): 17 s on 4 vCPUs (Intel Xeon).", "r²SCAN+rVV10 single point with band energies (12 atoms, 36 k-points, bands at 43 k-points): 7 s on 16 vCPUs (AMD EPYC).", "r²SCAN+rVV10 single point with band energies, 2 runs (12 atoms, 36 k-points): 9 s (bands at 15 k-points) and 15 s (bands at 22 k-points) on 4 vCPUs.", "Together these used 7.0 vCPU-minutes."]}}